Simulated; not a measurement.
{"formula": "Mg4Ag", "space_group": "I4/m", "property": "relaxed structure and formation energy", "method": {"name": "r²SCAN", "program": "dft", "known_error": "On alloys and other crystals with few anions or none in our tests, it missed measured formation enthalpies by 0.05 eV per atom and volumes by 1.5% on average. Its competing phases and elements may have used any of our builds. Put on one zero, their energies agreed within 0.13 meV per atom in nine of ten, but about one magnetic run in fifty ended in another state."}, "notes": ["A learned potential took the relaxation's first steps, and DFT finished it. No distortion of lower symmetry was looked for, except any that an order of spins or orbitals brings, so the crystal may be unstable against one.", "The hull is built from a list of measured and predicted phases of these elements, in the same method. Most of those were relaxed by a learned potential and then loosely by DFT, which in a few left the potential's cell as it was.", "In our tests the cohesive energies of 22 transition metals missed by 0.4 eV per atom on average, and a compound carries its elements' errors in proportion.", "The states at the Fermi level are averaged over about 0.1 eV.", "The formation energy is relative to hcp Mg and fcc Ag.", "Our list of phases has no other structure of this formula, so none was compared."], "structure": {"cell": {"a": 7.848, "c": 3.341}, "sites": [["Mg", "8h", 0.219, 0.4156, 0], ["Ag", "2a", 0, 0, 0]], "relaxed_in": "r²SCAN", "before_relaxation": {"source": "a calculated one from the Alexandria database", "space_group": "I4/m", "cell": {"a": 7.787, "c": 3.456}, "sites": [["Mg", "8h", 0.2172, 0.4143, 0], ["Ag", "2a", 0, 0, 0]]}}, "values": {"formation_energy_eV_per_atom": -0.076, "energy_above_hull_meV_per_atom": 34, "cohesive_energy_eV_per_atom": 2.02, "band_gap_eV": 0.0, "states_at_fermi_level_per_eV_per_atom": 0.29, "unenhanced_sommerfeld_coefficient_mJ_per_K2_per_mol_of_atoms": 0.68, "density_g_per_cm3": 3.31, "volume_Å3_per_atom": 20.58, "magnetic_order": "none", "dimensions_of_bonding": 3, "is_polar": false, "nearest_neighbours_Å": {"Mg–Ag": 2.84}, "neighbours": {"Mg": "2 Ag at 2.84 Å and 10 Mg at 3.09 to 3.34 Å", "Ag": "8 Mg at 2.84 Å [cube]"}, "shortest_distances_of_other_pairs_Å": {"Ag–Ag": 3.34}, "lowest_mixture_of_other_formulas": [{"formula": "Mg26Ag7", "space_group": "Fm-3", "share_of_atoms": 0.943, "formation_energy_eV_per_atom": -0.117, "structure_is_from": "the Materials Project"}, {"formula": "Mg", "share_of_atoms": 0.057}], "energy_above_that_mixture_meV_per_atom": 34}, "notes_on_the_results": {"notes": ["The relaxed crystal is itself among the listed phases, one from Alexandria.", "No moments survive from a start with parallel spins."]}, "run_times": {"relaxation_and_ground_state": ["The learned potential PET-MAD, first guess at the structure, which DFT may not use (5 atoms): 15 s on 4 vCPUs (AMD EPYC).", "r²SCAN single point, 4 runs (5 atoms): from 7 s (375 k-points, light settings) to 11 s (1,029 k-points) on 4 vCPUs (AMD EPYC), summing to 34 s.", "r²SCAN relaxation (5 atoms, 375 k-points, 5 steps): 12 s on 4 vCPUs (AMD EPYC).", "r²SCAN relaxation (5 atoms, 1,029 k-points, 5 steps): 13 s on 16 vCPUs (AMD EPYC).", "r²SCAN single point with band energies (5 atoms, 648 k-points, bands at 317 k-points): 13 s on 4 vCPUs (AMD EPYC).", "Together these used 8.4 vCPU-minutes."]}}